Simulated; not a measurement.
{"property": "adsorption energy", "adsorbate": "SiMe2(NMe2)2", "adsorbate_name": "bis(dimethylamino)dimethylsilane", "adsorbate_formula": "C6H18N2Si", "surface": "α-cristobalite SiO₂(101) with 4.9 single silanols per nm²", "series": ["Adsorption of SiMe2(NMe2)2 on hydroxylated crystalline oxides, changing the oxide", "Adsorption of SiMe2(NMe2)2 on hydroxylated SiO₂, changing its form and face", "Adsorption of SiMe2(NMe2)2 on the metals, nitrides and oxides that meet in selective deposition, changing the surface", "Adsorption of SiMe2(NMe2)2 on α-cristobalite SiO₂(101), changing how the surface is ended"], "definition": "The energy of the slab with one adsorbate, less those of the relaxed clean slab and the free adsorbate, so that a negative one means binding. It has no zero-point, thermal or spin–orbit term.", "method": "Plane-wave PAW DFT, with a dipole correction and Gaussian smearing of 0.01 eV, extrapolated to none. r²SCAN+rVV10 relaxed the slabs at a cutoff of 570 eV with the Γ point. rev-vdW-DF2, RPBE-D3, HSE06-D3 and ωB97M-V are self-consistent single points on those structures, at 510 eV (570 for ωB97M-V). D3 is the dftd3 library's, with zero damping for RPBE and Becke–Johnson damping for HSE06. The free adsorbate is in a box, at Γ, relaxed from a conformer that the learned potential OrbMol chose. The DFT code's cutoffs are the middle of a smooth edge, and its single points have its search for lower electronic states. The slab's runs have no spin, and that with the adsorbate was tested for a magnetic state.", "slab": "The slab was cut from the bulk crystal, with two sheets of tetrahedra. Its lowest layers are held at the bulk's places, and their cut bonds are capped with H. Its top was annealed with the learned potential PET-MAD-S 1.6, and r²SCAN+rVV10 then chose among several forms. Its cell has 64 O, 32 Si and 16 H, and one adsorbate on one side, which is 0.61 per nm².", "search": "The learned potential PET-MAD with D3 and another learned potential proposed poses from 240 starts and 48 further moves. DFT took a few steps in 10 trials, and went on to relax 4. The search was for the whole molecule, and didn't look for its reactions, whose products may lie much lower. Starts were put in contact, so a barrier may lie between the gas and a structure here.", "known_errors": "Against 14 measured energies of small molecules on hydroxylated silica, r²SCAN+rVV10 failed our check. It missed them by 0.51 eV on average (95% of their mean), mostly binding too strongly, and changes between like cases by 0.30 eV (326%). The other methods' errors in the energies were 83% in rev-vdW-DF2, 78% in RPBE-D3, 101% in HSE06-D3 and 93% in ωB97M-V. All but one of those cases set a powder against the best site of a small patch of glass, which has deep hollows and strained Si. They leave out additions across a Si–O bond, by a rule made after the first results. On quartz, the one crystal, r²SCAN+rVV10's error was 5%. None of those adsorbates had Si. In 76 adsorptions of molecules on silicon and, less often, its oxide and nitride, mostly weak ones, the mean differences from our values corrected to CCSD(T) were 8% (0.05 eV) for r²SCAN+rVV10, 10% for rev-vdW-DF2, 12% for ωB97M-V, 15% for RPBE-D3 and 17% for HSE06-D3. In 70 random cases, two searches that were at least as thorough as this one differed by over 0.05 eV in five (by up to 1.2 eV, or about 50%), and in a sixth only one of them found a minimum with the molecule whole. So a lower structure is missed in a few per cent or more. In 25 cases, 1.3 to 2 times the area moved the energy by 0.02 eV on average (1%), and 0.19 at most. In 27 cases on nine crystalline faces, a slab half as thick again moved it by 0.01 eV on average (1%) and 0.08 at most, but on rutile TiO₂(110) the thickness moved it by up to 0.3 eV (12%).", "adsorption_energy_eV": {"r²SCAN+rVV10": -1.03, "rev-vdW-DF2": -0.96, "RPBE-D3": -0.99, "HSE06-D3": -1.03, "ωB97M-V": -0.97}, "agreement": "The 5 functionals agree on the sign. They span 0.07 eV, or 7% of r²SCAN+rVV10's value.", "log10_of_the_desorption_rate_per_s": {"about": "Only an estimate, which takes the binding energy for the barrier. Its prefactor of 1e16 per second is assumed, and could be off by two or three powers of ten. Each 0.1 eV of error in the energy is about another, and r²SCAN+rVV10 mostly binds too strongly, so the true rate is probably higher, and may lie outside the range. A reaction may come first.", "150 °C": {"r²SCAN+rVV10": 4, "range_over_the_functionals": [4, 5]}, "300 °C": {"r²SCAN+rVV10": 7, "range_over_the_functionals": [7, 8]}}, "in_r²SCAN+rVV10": {"geometry": {"about": "A bond here is a distance within 0.4 Å of the sum of two covalent radii, or 0.3 Å with H.", "binding": "No atom of it is within bonding distance of the surface. It accepts 1 hydrogen bond.", "hydrogen_bonds_ang": [{"surface O–H···N": 1.45}], "height_of_its_lowest_C_over_the_outermost_O_ang": 1.24, "its_most_changed_bonds_free_and_adsorbed_ang": {"Si–N": [[1.724, 1.792], [1.724, 1.706]], "C–N": [[1.445, 1.47], [1.448, 1.472], [1.448, 1.454], [1.445, 1.451]]}, "largest_move_in_the_slab_but_for_H_ang": {"O": 0.32}, "shortest_distance_to_its_periodic_images_ang": 6.33}, "parts_of_the_energy_eV": {"straining_the_slab": 0.51, "straining_the_adsorbate": 0.15, "between_its_periodic_images_without_the_slab": 0.0, "joining_the_two_in_those_shapes": -1.69}, "rVV10's_term_within_the_whole_eV": -0.43, "bader_charges_e": {"net_on_the_adsorbate's_atoms": 0.15, "at_its_closest_bonds_before_and_after": {"surface H (which had bonds to 1 O)": [0.62, 0.61], "adsorbate N (which had bonds to 2 C and 1 Si)": [-1.53, -1.46]}}, "dipole_of_the_free_adsorbate_debye": 0.06, "shift_of_the_vacuum_level_on_adsorption_eV": -0.59, "other_relaxed_structures": [{"binding": "No atom of it is within bonding distance of the surface. It accepts 1 hydrogen bond.", "energy_from_the_same_zero_eV": -0.99}], "structure": {"about": "In Å, from the slab's nearest atom, with z along the outward normal.", "cell_ang": [[12.857, 0.0, 0.0], [-2.052, 12.692, 0.0], [0.0, 0.0, 29.0]], "adsorbate": ["Si 0.30 1.38 2.16", "C -1.46 0.91 2.56", "H -1.49 0.11 3.30", "H -1.99 1.77 2.99", "H -2.00 0.58 1.68", "C 1.37 1.45 3.69", "H 1.07 2.28 4.34", "H 2.43 1.58 3.46", "H 1.27 0.53 4.26", "C -0.71 3.33 0.44", "N 0.35 2.87 1.33", "C 1.53 3.70 1.26", "H -0.38 3.36 -0.60", "H -1.58 2.68 0.51", "H -1.02 4.34 0.72", "H 1.98 3.70 0.25", "H 2.30 3.37 1.96", "H 1.28 4.74 1.50", "C 0.85 -1.30 1.67", "N 0.92 0.06 1.12", "C 2.26 0.31 0.56", "H -0.17 -1.52 2.00", "H 1.54 -1.45 2.51", "H 1.11 -2.02 0.89", "H 2.31 1.33 0.17", "H 2.44 -0.37 -0.27", "H 3.05 0.16 1.30"], "nearest_atoms_of_the_slab": ["H 0.00 0.00 0.00", "O -0.69 -0.13 -0.83", "O 0.84 1.68 -2.14", "H -0.60 -2.48 -1.02", "O 1.98 -1.65 -2.57", "H 2.23 6.25 -0.82", "O -0.39 5.07 -2.86", "H -3.00 -0.27 -0.86", "O 1.32 6.13 -1.13", "O 3.22 -3.13 -0.73", "O -0.43 -3.43 -1.13", "H -4.20 2.17 -0.74", "O 1.97 4.05 -2.69", "Si 3.33 -2.47 -2.21", "H 2.77 -3.97 -0.66", "O 4.57 -1.43 -2.15", "O -1.75 1.51 -2.58", "Si -0.42 0.65 -2.21", "O -4.49 3.09 -0.82", "O 3.35 1.89 -2.83", "Si 1.15 5.44 -2.60", "O -2.90 4.84 -2.14", "Si 1.88 2.49 -3.08", "O 5.12 2.96 -1.14", "O -3.93 -0.23 -1.16", "H 4.92 5.39 -0.71", "Si -1.87 5.68 -3.07", "O 4.62 6.30 -0.81"]}}, "orbital_levels_from_the_vacuum_eV": {"about": "A thin slab's edges differ from a thick crystal's, and may be those of either face. An empty level within 1.2 eV of the vacuum is left out.", "r²SCAN+rVV10": {"clean_slab_over_the_whole_zone": {"highest_filled": -8.31, "lowest_empty": -1.59}, "free_adsorbate": {"highest_filled": -4.92}, "with_the_adsorbate_on_the_mesh": {"highest_filled": -5.22, "shares_of_those_on_the_adsorbate": [0.99]}}, "HSE06": {"clean_slab_over_the_whole_zone": {"highest_filled": -9.17, "lowest_empty": -1.4}, "free_adsorbate": {"highest_filled": -5.62}, "with_the_adsorbate_on_the_mesh": {"highest_filled": -5.9, "shares_of_those_on_the_adsorbate": [0.99]}}}, "runs_below": "They are those on the slab with its adsorbate, and any that ran out of memory. The references' had like inputs, and are left out with their warnings. The first steps were stopped after six on purpose, which the DFT code can call a failure.", "run_times": ["relaxations with a learned potential, and not DFT (139 atoms): 87 s on one shared H100.", "search for poses with the learned potential PET-MAD-S 1.6.0 and D3 (139 atoms): 2,061 s on 16 vCPUs (AMD EPYC).", "r²SCAN+rVV10 first steps from several poses in the DFT code, 3 runs (139 atoms): 254 to 525 s each on 8 vCPUs (AMD EPYC, Intel Xeon).", "r²SCAN+rVV10 relaxation, 4 runs (139 atoms): 193 to 304 s each on 8 vCPUs (AMD EPYC).", "r²SCAN+rVV10 single point, 2 runs (139 atoms): 98 to 162 s each on 8 vCPUs (AMD EPYC).", "rev-vdW-DF2 and RPBE single points (139 atoms): 60 s on 8 vCPUs (Intel Xeon).", "HSE06 single point (139 atoms): 12 s on one H200.", "ωB97M-V single point (139 atoms): 24 s on one H200."]}